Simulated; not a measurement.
{"material": "ScAg", "space_group": "Pm-3m (221)", "method": "Plane-wave PAW DFT in our DFT code, on a perfect, fully ordered crystal, which may really be disordered, or stable only at another pressure or temperature. The main method, r²SCAN, relaxed it at 0 K within its space group, and searched its primitive cell for a lower electronic or magnetic state. Its Fermi surface is in r²SCAN, PBEsol, LAK (the meta-GGA of Lebeda, Aschebrock and Kümmel), HSE06 and r²SCAN with spin–orbit coupling, all from that structure and any moments, with no further search. Spin–orbit coupling is left out unless it's named. The interpolated bands were cut into sheets at a row of energies, for a thermal mean at 295 K, and Chambers's formula was summed over the electrons' semiclassical orbits on them, without magnetic breakdown. Except in any section on phonons, the scattering isn't calculated. Every state is assumed to have either the same mean free path λ or the same relaxation time, whose size then cancels from the weak-field Hall coefficient.", "definitions": "The Hall tensor R is that of E = (R B) × J, and is negative for electrons. Its mean is a third of its trace. The Hall density is 1/|eR|, from that mean, and counts the carriers only for a single round pocket. ρλ is the resistivity times an equal path, and its mean is that of the mean conductivity. The Hall mobility is the size of the mean R over the mean resistivity, so in an anisotropic metal it mixes directions. It's left out where the anisotropy is extreme, or puts it above the mobility for every choice of axes. The ballistic conductance is per area of the named plane. x lies along a, y in the plane of a and b, and z at right angles to both.", "tests": "Our tests, as shares of a Hall tensor's largest component (or of 0.5e-10 m³/C, if that is more), for assumed scattering: in the main method, finer meshes and sheets moved about 4,000 metals' tensors at 0 K by a median 0.3%, about one in 100 by over 10%, and the worst by 56%. Our own sum over the triangles stands in for the orbits where the usual sheets failed, where ρλ differs over tenfold between directions, or where the tensors at 0 and 295 K lie very far apart. In PBEsol, VASP with BoltzTraP2 repeated 131 cells of up to 8 atoms within a median 2.5% for equal paths and 5% for equal times, though a tenth were over about 20% off, and the worst 73%. The finer settings moved the mean transverse magnetoresistance at 100 T nm by a median 0.3% of itself and up to 20%, where it's over 0.001%. HSE06's k-mesh is twice as coarse as the others', and neither it nor the phonons' meshes were tested.", "lab_check": "Our Hall coefficients missed their lab check, which was fixed beforehand for equal paths. In 15 nonmagnetic compounds at room temperature, two of them silicides and none an aluminide, the main method's differed from the measured ones by a median 59%, with one sign wrong, and 5 of 14 elements' signs were wrong too. For equal times the compounds' differed by 57%, with no sign wrong. With the phonons' own scattering they differed by 39%, with no sign wrong, in the 14 that gave a value. Most of the measurements are of films or were read off figures, and three doubtful ones were left out. Other studies of three of our worst misses, which we looked for only afterwards, differ from those used by up to tenfold and lie nearer to ours, so these figures may overstate our errors up to twofold.", "series": ["The Ag–Sc system: Hall coefficients", "Crystals in Pm-3m with 1 Ag and 1 X in the primitive cell: Hall coefficients", "Crystals in Pm-3m with 1 Sc and 1 X in the primitive cell: Hall coefficients"], "doubts": ["Some of these results are doubtful; see the notes after them."], "with_the_phonons'_scattering": {"method": "The linearised Boltzmann equation was solved at 295 K, at each functional's own 0 K lattice and without spin–orbit coupling, with harmonic phonons and their couplings from density-functional perturbation theory. It leaves out thermal expansion, anharmonicity, defects and all other scattering. The mean free path is ρλ over the resistivity, averaged over three axes.", "by_method": {"r²SCAN": {"Hall_coefficient_1e-10_m3_C": 0.639, "resistivity_uohm_cm": 19.1, "mean_free_path_nm": 5.15, "Hall_mobility_cm2_V_s": 3.3, "cell_lengths_A": [3.416, 3.416, 3.416]}, "PBEsol": {"Hall_coefficient_1e-10_m3_C": 0.475, "resistivity_uohm_cm": 21.1, "mean_free_path_nm": 4.77, "Hall_mobility_cm2_V_s": 2.2, "cell_lengths_A": [3.383, 3.383, 3.383]}, "RPBE": {"Hall_coefficient_1e-10_m3_C": 0.551, "resistivity_uohm_cm": 18.3, "mean_free_path_nm": 5.85, "Hall_mobility_cm2_V_s": 3.0, "cell_lengths_A": [3.479, 3.479, 3.479]}}, "the_resistivity's_lab_check": "This method missed its lab check. At room temperature the main method differed from the measured phonon-limited resistivities of 10 compounds by a factor of 1.6 on average (7 too low). Studies of one compound can differ by 70%. It differed from 16 less certain values, most of which include defects' resistance, by a factor of 1.9 on average (15 too low)."}, "Hall_coefficient_at_295_K_for_assumed_scattering_1e-10_m3_C": {"r²SCAN": {"equal_mean_free_paths": 0.524, "equal_relaxation_times": 0.454}, "PBEsol": {"equal_mean_free_paths": 0.374, "equal_relaxation_times": 0.479}, "LAK": {"equal_mean_free_paths": 0.55, "equal_relaxation_times": 0.454}, "HSE06": {"equal_mean_free_paths": 0.554, "equal_relaxation_times": 0.394}, "r²SCAN with spin–orbit coupling": {"equal_mean_free_paths": 0.499, "equal_relaxation_times": 0.445}}, "its_mean_for_equal_paths": {"sign": "All 5 methods with a value have it positive, though they share that assumption.", "range_across_methods_1e-10_m3_C": 0.18, "as_percent_of_their_mean_size": 36.0}, "from_that_mean": {"r²SCAN": {"sign": "as of holes", "Hall_density_1e22_per_cm3": 11.9, "Hall_density_per_atom": 2.37, "Hall_mobility_for_each_nm_of_path_cm2_V_s": 0.532}, "PBEsol": {"sign": "as of holes", "Hall_density_1e22_per_cm3": 16.7, "Hall_density_per_atom": 3.32, "Hall_mobility_for_each_nm_of_path_cm2_V_s": 0.362}, "LAK": {"sign": "as of holes", "Hall_density_1e22_per_cm3": 11.3, "Hall_density_per_atom": 2.26, "Hall_mobility_for_each_nm_of_path_cm2_V_s": 0.578}, "HSE06": {"sign": "as of holes", "Hall_density_1e22_per_cm3": 11.3, "Hall_density_per_atom": 2.25, "Hall_mobility_for_each_nm_of_path_cm2_V_s": 0.589}, "r²SCAN with spin–orbit coupling": {"sign": "as of holes", "Hall_density_1e22_per_cm3": 12.5, "Hall_density_per_atom": 2.49, "Hall_mobility_for_each_nm_of_path_cm2_V_s": 0.501}}, "by_band_in_r²SCAN_for_equal_paths": {"about": "The bands near the Fermi level, upwards in energy, but for those with next to no part. Two that a screw axis sticks together on a face of the zone count as one.", "bands": [{"percent_of_the_conductivity": 51.8, "part_of_the_mean_Hall_coefficient_1e-10_m3_C": 1.1}, {"percent_of_the_conductivity": 48.2, "part_of_the_mean_Hall_coefficient_1e-10_m3_C": -0.574}]}, "magnetoresistance": {"about": "The rise of the resistivity in a field, in % and to no finer than 0.001, for equal paths. It depends only on the field times the path. A mean is over fields and currents along x, y and z. These values have no lab check.", "transverse_mean": {"r²SCAN": {"100 T nm": 0.96, "1000 T nm": 21.0}, "PBEsol": {"100 T nm": 0.97, "1000 T nm": 22.0}, "LAK": {"100 T nm": 1.0, "1000 T nm": 21.0}, "HSE06": {"100 T nm": 1.0, "1000 T nm": 20.0}, "r²SCAN with spin–orbit coupling": {"100 T nm": 0.86, "1000 T nm": 20.0}}, "longitudinal_mean": {"r²SCAN": {"100 T nm": 0.3, "1000 T nm": 6.1}, "PBEsol": {"100 T nm": 0.42, "1000 T nm": 7.8}, "LAK": {"100 T nm": 0.28, "1000 T nm": 5.5}, "HSE06": {"100 T nm": 0.25, "1000 T nm": 4.7}, "r²SCAN with spin–orbit coupling": {"100 T nm": 0.24, "1000 T nm": 5.4}}}, "Fermi_surface": {"r²SCAN": {"rho_lambda_1e-16_ohm_m2": 9.86, "mean_speed_1e5_m_s": 5.84, "ballistic_conductance_1e15_S_m2": {"(001)": 0.681, "(110)": 0.767, "(111)": 0.809}}, "PBEsol": {"rho_lambda_1e-16_ohm_m2": 10.3, "mean_speed_1e5_m_s": 5.16, "ballistic_conductance_1e15_S_m2": {"(001)": 0.658, "(110)": 0.73, "(111)": 0.76}}, "LAK": {"rho_lambda_1e-16_ohm_m2": 9.53, "mean_speed_1e5_m_s": 6.07, "ballistic_conductance_1e15_S_m2": {"(001)": 0.702, "(110)": 0.797, "(111)": 0.845}}, "HSE06": {"rho_lambda_1e-16_ohm_m2": 9.4, "mean_speed_1e5_m_s": 7.42, "ballistic_conductance_1e15_S_m2": {"(001)": 0.703, "(110)": 0.808, "(111)": 0.862}}, "r²SCAN with spin–orbit coupling": {"rho_lambda_1e-16_ohm_m2": 9.95, "mean_speed_1e5_m_s": 5.77, "ballistic_conductance_1e15_S_m2": {"(001)": 0.677, "(110)": 0.759, "(111)": 0.801}}}, "at_0_K": {"Hall_coefficient_1e-10_m3_C": {"r²SCAN": {"equal_mean_free_paths": 0.531, "equal_relaxation_times": 0.461}}, "largest_change_of_a_component_with_finer_meshes_and_sheets_in_r²SCAN": {"equal_mean_free_paths": {"1e-10_m3_C": 0.001, "percent_of_the_largest_component": 0.1}, "equal_relaxation_times": {"1e-10_m3_C": 0.0, "percent_of_the_largest_component": 0.1}}}, "copper_calculated_likewise": {"Hall_coefficient_at_295_K_1e-10_m3_C": {"with_the_phonons'_scattering": {"r²SCAN": -0.399, "PBEsol": -0.389, "RPBE": -0.477}, "equal_mean_free_paths": {"r²SCAN": -0.357, "PBEsol": -0.358, "LAK": -0.35, "HSE06": -0.375}, "equal_relaxation_times": {"r²SCAN": -0.452, "PBEsol": -0.453, "LAK": -0.444, "HSE06": -0.472}}, "transverse_magnetoresistance_at_100_T_nm_percent": {"r²SCAN": 0.027, "PBEsol": 0.027, "LAK": 0.027, "HSE06": 0.028}}, "structure_in_r²SCAN": {"conventional_cell": {"lengths_A": [3.4156, 3.4156, 3.4156], "angles_deg": [90.0, 90.0, 90.0]}, "primitive_vectors_A": [[3.4156, 0.0, 0.0], [0.0, 3.4156, 0.0], [0.0, 0.0, 3.4156]], "fractional_sites": [["Sc", 0.0, 0.0, 0.0], ["Ag", 0.5, 0.5, 0.5]]}, "notes_on_the_results": {"doubts": ["In HSE06 the program warned of a possible lower state, with a gap or unpaired spins, though true metals can get that warning too. None was searched for."]}, "run_times": ["r²SCAN relaxation of the crystal, with a search for lower electronic states, in our DFT code (2 atoms): 27 s on 32 vCPUs (AMD EPYC 9755).", "r²SCAN Fermi sheets at 295 K, with their orbits in a magnetic field, in our DFT code (2 atoms): 60 s on 16 vCPUs (AMD EPYC).", "r²SCAN Fermi sheets at 0 K, with their orbits in a magnetic field, in our DFT code, 2 runs (2 atoms): 14 to 15 s each on 16 vCPUs (AMD EPYC, Intel Xeon).", "PBEsol Fermi sheets at 295 K, with their orbits in a magnetic field, in our DFT code (2 atoms): 27 s on 16 vCPUs (AMD EPYC).", "LAK Fermi sheets at 295 K, with their orbits in a magnetic field, in our DFT code (2 atoms): 43 s on 16 vCPUs (AMD EPYC).", "HSE06 Fermi sheets at 295 K, with their orbits in a magnetic field, in our DFT code (2 atoms): 85 s on 16 vCPUs (Intel Xeon).", "r²SCAN with spin–orbit coupling Fermi sheets at 295 K, with their orbits in a magnetic field, in our DFT code (2 atoms): 39 s on 16 vCPUs (AMD EPYC).", "r²SCAN phonons and their Hall coefficient, in our DFT code (2 atoms): 390 s on 32 vCPUs (AMD EPYC).", "PBEsol relaxation of the crystal, with a search for lower electronic states, in our DFT code (2 atoms): 26 s on 32 vCPUs (AMD EPYC 9755).", "PBEsol phonons and their Hall coefficient, in our DFT code (2 atoms): 277 s on 32 vCPUs (AMD EPYC).", "RPBE relaxation of the crystal, with a search for lower electronic states, in our DFT code (2 atoms): 25 s on 32 vCPUs (AMD EPYC 9755).", "RPBE phonons and their Hall coefficient, in our DFT code (2 atoms): 598 s on 32 vCPUs (AMD EPYC)."]}